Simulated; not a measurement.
{"formula": "Ru5Al4Sn", "space_group": "P4/mmm", "property": "orbital make-up of the electronic states", "method": {"name": "r²SCAN, with Löwdin's projections of the states", "program": "our DFT code", "known_error": "In our tests on 61 crystals, our DFT code and VASP agreed within 0.05 eV on a centre and 1 point on a share nine times in ten, but another choice of orbitals often changes a share by 10 to 60% of itself, and typically moves a centre by 0.1 eV, or by 0.3 for an early metal's d and 0.7 for a metal's p."}, "notes": ["Our DFT code projects the states on free atoms' orbitals, made orthogonal by Löwdin's method, and our own script averages over energy, so counts and shares are approximate.", "A shell's centre is the mean energy of the middle 80% of its filled states, over all its element's atoms, and its marks are the means around their 10% and 90% points. Its count includes its share of the bonds, so a formally empty shell has one too.", "Energies are from the Fermi level, and states are counted down to −12 eV, or −17 for Al 3p, Sn 5s and Sn 5p. A shell may have gaps between its marks, so its centre is a mean and needn't be a level. Weight in a distant band can pull a mark far out, and the centre too.", "Densities of states are of both spins, and are converged to about 5%, except beside narrow peaks and in dips. Those at the Fermi level are averaged over about 0.1 eV, so beside a steep edge they take in its tail.", "The rest of the states lies in shells that aren't named, such as most elements' outer s, or in no orbital, as between the atoms. Most metals' empty p shells aren't projected on, so their neighbours' counts and shares take in part of that weight.", "These states are calculated without spin–orbit coupling, which would split Sn 5p."], "values": {"filled_shells": {"Ru 4d": {"electrons_per_atom": 7.6, "centre_eV": -2.12, "lower_mark_eV": -4.8, "upper_mark_eV": -0.5}, "Al 3p": {"electrons_per_atom": 2.0, "centre_eV": -3.68, "lower_mark_eV": -7.1, "upper_mark_eV": -1.0}, "Sn 5s": {"electrons_per_atom": 1.1, "centre_eV": -9.0, "lower_mark_eV": -11.2, "upper_mark_eV": -5.6}, "Sn 5p": {"electrons_per_atom": 2.5, "centre_eV": -4.63, "lower_mark_eV": -8.5, "upper_mark_eV": -1.6}}, "states_at_the_fermi_level_per_eV_per_atom": 0.67, "mean_states_per_eV_per_atom_in_ranges_from_the_fermi_level": {"−1.5 to 0 eV": 1.17, "−0.3 to 0 eV": 0.79, "0 to 0.3 eV": 0.55, "0 to 1.5 eV": 0.26}, "shares_at_the_fermi_level_percent": {"Ru 4d": 85, "Al 3p": 9, "Sn 5p": 2, "the rest": 4}, "states_at_the_fermi_level_per_eV_per_atom_of_its_element": {"Ru 4d": 1.14, "Al 3p": 0.15, "Sn 5s": 0.009, "Sn 5p": 0.11}}, "structure": {"cell": {"a": 3.032, "c": 15.09}, "sites": [["Ru", "1a", 0, 0, 0], ["Ru", "2g", 0, 0, 0.1946], ["Ru", "2g", 0, 0, 0.3912], ["Al", "2h", 0.5, 0.5, 0.0973], ["Al", "2h", 0.5, 0.5, 0.2906], ["Sn", "1d", 0.5, 0.5, 0.5]], "relaxed_in": "r²SCAN", "starting_structure": "a calculated one from the Alexandria database"}, "ground_state": {"method": "r²SCAN", "program": "our DFT code", "energy_above_hull_meV_per_atom": 22, "magnetic_order": "none"}, "notes_on_the_results": {"notes": ["Within 1.5 eV of the Fermi level the density of states, per eV and atom and averaged over about 0.1 eV, is highest (1.61) at −1.05 eV. It stays above half of that from −2.18 to −0.18 eV, which reaches beyond those 1.5 eV. Within 1.5 eV of the Fermi level it is lowest (0.16) at +1.25 eV."]}, "run_times": {"this_property": ["Our DFT code, r²SCAN single point with density of states (10 atoms, 432 k-points, 2,420-point k-mesh for the density of states): 15 s on 16 vCPUs (AMD EPYC)."]}}